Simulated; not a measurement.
{"formula": "CdZnTe2", "space_group": "P-4m2", "property": "refractive index and optical absorption", "method": {"name": "r²SCAN with spin–orbit coupling, by independent particles, with the shift that would give HSE06's gap without the coupling, and without excitons, local fields or phonons", "program": "dft", "known_error": "In our tests it missed 15 measured gaps of compounds of Tl, Pb or Bi by 0.4 eV on average, mostly too low, and eight refractive indices were 4% too high."}, "notes": ["Each transition is smeared by 0.1 eV, which limits how well an onset is placed.", "The onsets share the error of HSE06's gap. In our tests on 150 semiconductors to which it gave 1 to 4 eV, HSE06 missed the measured gap by 0.3 eV on average, and was up to about 1 eV too narrow in ionic ones.", "The remaining notes are on the crystal's structure and ground state.", "The gap in r²SCAN+rVV10 is typically 20 to 30% too narrow, by our tests.", "With spin–orbit coupling a gap in r²SCAN+rVV10 is usually too narrow, so it needn't be nearer the real one than the gap without."], "caution": "Some of these results are doubtful; see the notes after them.", "structure": {"cell": {"a": 4.436, "c": 6.346}, "sites": [["Cd", "1a", 0, 0, 0], ["Zn", "1c", 0.5, 0.5, 0.5], ["Te", "2g", 0, 0.5, 0.2705]], "relaxed_in": "r²SCAN+rVV10", "starting_structure": "a calculated one from the Open Quantum Materials Database"}, "values": {"refractive_index_at_long_wavelengths": 2.72, "electronic_permittivity": 7.38, "refractive_index_at_589_nm": 3.03, "refractive_index_at_589_nm_by_polarisation": {"across c": 3.02, "along c": 3.05}, "birefringence_at_long_wavelengths": 0.011, "birefringence_at_589_nm": 0.028, "abbe_number": null, "onset_of_direct_absorption_at_1_per_μm_eV": 1.66, "onset_above_band_gap_eV": 0.11, "onset_of_direct_absorption_at_10_per_μm_eV": 2.92, "direct_absorption_at_589_nm_per_μm": 3.6, "efficiency_of_an_ideal_solar_cell_0.5_μm_thick_by_direct_absorption_percent": 27.1}, "ground_state": {"method": "r²SCAN+rVV10", "program": "dft", "energy_above_hull_meV_per_atom": 12, "magnetic_order": "none"}, "notes_on_the_results": {"notes": ["Every transition is moved up by 0.41 eV, which without the coupling would make the least direct gap 1.82 eV, as in HSE06. The coupling narrows r²SCAN's least direct gap by 0.26 eV, to 1.15 eV, which the shift makes 1.56 eV. It narrows r²SCAN's band gap by 0.26 eV, and the same change turns the 1.82 eV in HSE06 into 1.56 eV.", "The polarisations' onsets lie close together: their spread, from where one reaches 1 per μm to where all do, is 0.07 eV.", "Up to 9 eV, the mean ε₂, smoothed, has a peak of 16 at 5.2 eV.", "Light of 589 nm lies above the direct gap, so the index there is the real part of a complex one, which we haven't tested and which can change fast with the wavelength. The mean index rises by 0.1896 from 656 to 486 nm, for an Abbe number of 10.7, which doesn't count, since the crystal absorbs at or near those wavelengths.", "Sunlight (AM1.5G) offers 27.0 mA/cm² above the band gap of 1.56 eV, of which a film 500 nm thick on a mirror, with no reflection at its front, absorbs 23.5. With only the radiative loss of a perfect absorber with that gap, a film's efficiency would be 27.1%.", "Without the coupling, by the same functional and shift, absorption would reach 1 per μm at 1.89 eV, which is 0.07 eV above its band gap of 1.82 eV; the spread between polarisations would be 0.11 eV; at 589 nm the absorption would be 3.0 per μm and the index 3.05; a film's efficiency would be 24.1%.", "The remaining notes are on the crystal's structure and ground state.", "Another structure of this formula, one from the Materials Project in space group I-42d, lies 8 meV per atom below the crystal."]}, "run_times": {"this_property": ["r²SCAN single point, 2 runs (4 atoms): 6 s (72 k-points) and 8 s (294 k-points) on 4 vCPUs (AMD EPYC).", "r²SCAN single point with band energies, 2 runs (4 atoms, 72 k-points): 5 s (bands at 13 k-points) and 8 s (bands at 66 k-points) on 4 vCPUs (AMD EPYC).", "HSE06 single point with band energies (4 atoms, 108 k-points, bands at 2 k-points): 14 s on 16 vCPUs (AMD EPYC).", "r²SCAN+SOC single point with band energies (4 atoms, 72 k-points, with a search for the band edges over many further k-points): 6 s on 16 vCPUs (AMD EPYC).", "r²SCAN+SOC single point with independent-particle optics (4 atoms, 245 k-points, 30,625-point k-mesh for the optics, 46 empty bands): 12 min on 32 vCPUs (AMD EPYC).", "r²SCAN single point with independent-particle optics (4 atoms, 245 k-points, 30,625-point k-mesh for the optics, 23 empty bands): 2.5 min on 16 vCPUs (AMD EPYC).", "r²SCAN single point with independent-particle optics (4 atoms, 150 k-points, 23 empty bands): 53 s on 4 vCPUs (AMD EPYC).", "Together these used 7.5 vCPU-hours."]}}